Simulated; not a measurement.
{"formula": "CsFeF4", "space_group": "Pmma", "property": "magnetic ordering temperature, exchange couplings and magnons", "method": {"name": "r²SCAN+U (U = 2.5 eV on Fe) fit to collinear orders' energies, with a classical Monte Carlo", "program": "The DFT code and UppASD 6.0.2", "known_error": "On oxides and fluorides with a U it was mostly too low, and came within a quarter of the measured ordering temperature for 7 of 9 in our first test but only 1 of 11 in a second, where it gave 0.1 to 2 times the measured one, and it was far too high for a ferromagnetic iodide."}, "notes": ["The couplings are from the energies of collinear orders, with the relaxed crystal held. 14 runs were made, in cells of up to 48 atoms. The k-meshes have 12 to 24 points.", "The magnons are from linear spin-wave theory without anisotropy.", "The Curie–Weiss temperature is much rougher than an ordering temperature, and can have the wrong sign where couplings compete.", "A coupling's neighbours are the number of such pairs that an atom of its first site has, on average.", "With the same couplings, quantum spins S would have mean-field and Curie–Weiss temperatures (S + 1)/S times as large as these classical ones.", "With a U the couplings and magnons may still be too strong. Classical spins order too low, which can hide that in the temperature.", "The remaining notes are on the crystal's structure and ground state.", "In our tests on five chlorides and bromides, the gap in r²SCAN with a U was up to 1.5 eV too narrow. We have tested no fluoride, whose gap may be several eV too narrow.", "r²SCAN+U can choose the wrong magnetic order, or give one to a crystal that really has none."], "caution": "Some of these results are doubtful; see the notes after them.", "values": {"neel_temperature_K": 183, "mean_field_temperature_K": 383, "curie_weiss_temperature_K": -393, "model_keeps_the_order": true, "magnon_bandwidth_meV": 39, "fastest_magnon_speed_km_per_s": 17, "slowest_magnon_speed_km_per_s": 2.8, "mean_spins_with_what_they_induce_μB": {"Fe": 5.0}, "chief_couplings": [{"pair": "Fe–Fe", "distance_Å": 3.9, "neighbours": 2, "spins": "opposed", "J_meV": -22.9}, {"pair": "Fe–Fe", "distance_Å": 3.94, "neighbours": 2, "spins": "opposed", "J_meV": -27.1}, {"pair": "Fe–Fe", "distance_Å": 5.54, "neighbours": 4, "spins": "parallel", "J_meV": -0.21}, {"pair": "Fe–Fe", "distance_Å": 6.53, "neighbours": 2, "spins": "opposed", "J_meV": -0.26}, {"pair": "Fe–Fe", "distance_Å": 7.62, "neighbours": 4, "spins": "parallel", "J_meV": -0.01}, {"pair": "Fe–Fe", "distance_Å": 7.8, "neighbours": 2, "spins": "parallel", "J_meV": -0.22}]}, "measured": ["Measured on CsFeF4 (α): Curie-Weiss temperature -390 K (high-temperature fit).", "Measured on CsFeF4 (α): Néel temperature 160 K (magnetic susceptibility)."], "structure": {"cell": {"a": 7.799, "b": 3.939, "c": 6.527}, "sites": [["Cs", "2e", 0.25, 0, 0.4619], ["Fe", "2b", 0, 0.5, 0], ["F", "2a", 0, 0, 0], ["F", "2f", 0.25, 0.5, 0.0527], ["F", "4j", 0.0335, 0.5, 0.7148]], "relaxed_in": "r²SCAN+U (U = 2.5 eV on Fe)", "starting_structure": "a calculated one from the Materials Cloud three-dimensional crystals database, as copied in the data set Massive Atomic Diversity"}, "ground_state": {"method": "r²SCAN+U", "program": "dft", "energy_above_hull_meV_per_atom": 0, "magnetic_order": "antiferromagnetic"}, "notes_on_the_results": {"notes": ["They are fitted to E = −Σ J e·e over pairs of unit vectors, so a positive J favours parallel spins. There are 7 couplings, out to 7.8 Å, which take in those of longer bonds. Of the couplings, 1 is too small to tell from none, and taken as none. The fit misses the energies by 0.02 meV per spin, where those energies span 100 meV per spin.", "All of one atom's couplings add up to: Fe +99.0 meV. In such a sum each counts as positive where it favours this order. In the model, parallel spins lie 100 meV per spin above this order, with the structure held.", "In the model this order is stable against every small turn, so no spiral, canting or other order lies lower.", "In one direction its order has next to no stiffness, since its layers or chains are hardly coupled or since couplings cancel, and a lone layer or chain of such spins never quite orders. So the Monte Carlo's figure is only an estimate: the temperature at which the order spreads across the finite sample that was simulated, or across one of its layers. Whether and where the real crystal orders would depend on its anisotropy and on quantum fluctuations, which are left out.", "The remaining notes are on the crystal's structure and ground state.", "The crystal's relaxation began in space group Pbcm with 24 atoms in the primitive cell, and ended within 0.03 Å of the higher symmetry of space group Pmma."]}, "run_times": {"this_property": ["r²SCAN+U single point, 10 runs (48 atoms, spin-polarised): from 12 s to 20 s (both of those: 12 k-points) on 16 vCPUs, summing to 2.5 min.", "r²SCAN+U single point, 4 runs (24 atoms, 24 k-points, spin-polarised): 16 to 19 s each on 4 vCPUs (AMD EPYC), summing to 71 s.", "UppASD, classical Heisenberg Monte Carlo temperature scan with the model's ground state and spin waves (8 spins and 64 couplings per cell, supercells of some thousands of spins): 79 s on 16 vCPUs (Intel Xeon).", "Together these used 66 vCPU-minutes."]}}